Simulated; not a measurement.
{"formula": "CsLaO2", "space_group": "P6_3/mmc", "property": "band gap", "method": {"name": "HSE06, without phonons or spin–orbit coupling, but for the values that name the coupling", "program": "dft", "known_error": "In our tests on crystals other than halides to which it gave 4 to 6 eV, HSE06 missed 14 measured band gaps by 0.4 eV on average, nearly always too narrow, and 28 edges of absorption by as much, either way."}, "structure": {"cell": {"a": 3.768, "c": 13.761}, "sites": [["Cs", "2c", "1/3", "2/3", 0.25], ["La", "2a", 0, 0, 0], ["O", "4f", "1/3", "2/3", 0.5856]], "relaxed_in": "r²SCAN", "starting_structure": "a calculated one from the Materials Project"}, "values": {"band_gap_eV": 4.26, "gap_type": "indirect", "valence_top_at": "K", "conduction_bottom_at": "M", "least_direct_gap_eV": 4.32, "least_direct_gap_at": "M", "band_gap_with_spin_orbit_eV": 4.23}, "ground_state": {"method": "r²SCAN", "program": "dft", "energy_above_hull_meV_per_atom": 0, "band_gap_eV": 3.36, "magnetic_order": "none"}, "notes_on_the_results": {"notes": ["The gap with spin–orbit coupling is HSE06's, less the 0.03 eV that the coupling takes from the gap in r²SCAN on this structure.", "In r²SCAN the coupling makes the gap direct."]}, "run_times": {"this_property": ["HSE06 single point with band energies (8 atoms, 50 k-points, bands at 4 k-points): 8 s on 16 vCPUs (AMD EPYC).", "r²SCAN+SOC single point with band energies (8 atoms, 72 k-points, with a search for the band edges over many further k-points): 7 s on 16 vCPUs (Intel Xeon).", "Together these used 4.0 vCPU-minutes.", "Of these, the runs added for a study of the band edges with spin–orbit coupling (methods run: r²SCAN+SOC) used 1.9 vCPU-minutes.", "A calculation may also rest on runs that weren't added for it."]}}